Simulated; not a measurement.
{"formula": "YAg(SO4)2", "space_group": "R-3", "property": "relaxed structure and formation energy", "method": {"name": "r²SCAN", "program": "dft", "known_error": "On oxides and halides in our tests, it missed measured formation enthalpies by 0.07 eV per atom and volumes by 1% on average. Its competing phases and elements may have used any of our builds. Put on one zero, their energies agreed within 0.13 meV per atom in nine of ten, but about one magnetic run in fifty ended in another state."}, "notes": ["A learned potential took the relaxation's first steps, and DFT finished it. No distortion of lower symmetry was looked for, except any that an order of spins or orbitals brings, so the crystal may be unstable against one.", "The hull is built from a list of measured and predicted phases of these elements, in the same method. Most of those were relaxed by a learned potential and then loosely by DFT, which in a few left the potential's cell as it was.", "In our tests the cohesive energies of 22 transition metals missed by 0.4 eV per atom on average, and a compound carries its elements' errors in proportion.", "A label such as O1 counts that element's sites, in the structure's order.", "r²SCAN puts Cu's and Ag's filled d levels too high, so such a compound's gap is typically 0.8 to 1.5 eV too narrow, and can close."], "structure": {"cell": {"a": 4.992, "c": 21.536}, "sites": [["Ag", "3a", 0, 0, 0], ["Y", "3b", 0, 0, 0.5], ["S", "6c", 0, 0, 0.2542], ["O", "6c", 0, 0, 0.3213], ["O", "18f", -0.0016, 0.2783, 0.2292]], "relaxed_in": "r²SCAN", "before_relaxation": {"source": "a calculated one from the Alexandria database", "space_group": "R-3", "cell": {"a": 5.074, "c": 22.671}, "sites": [["Ag", "3a", 0, 0, 0], ["Y", "3b", 0, 0, 0.5], ["S", "6c", 0, 0, 0.2508], ["O", "6c", 0, 0, 0.3152], ["O", "18f", 0.0106, 0.2817, 0.2271]]}}, "values": {"formation_energy_eV_per_atom": -1.89, "energy_above_hull_meV_per_atom": 51, "cohesive_energy_eV_per_atom": 4.86, "band_gap_eV": 4.29, "gap_is_direct": false, "least_direct_gap_eV": 4.36, "density_g_per_cm3": 4.17, "volume_Å3_per_atom": 12.91, "magnetic_order": "none", "dimensions_of_bonding": 3, "is_polar": false, "nearest_neighbours_Å": {"S–O": 1.45, "Y–O": 2.26, "Ag–O": 2.88}, "neighbours": {"Ag": "12 O (6 at 2.88 and 6 at 2.89 Å) [AgO₁₂ cuboctahedron]", "Y": "6 O at 2.26 Å [YO₆ octahedron]", "S": "4 O (1 at 1.45 and 3 at 1.49 Å)", "O1": "1 S at 1.45 Å and 3 Ag at 2.89 Å", "O2": "1 S at 1.49 Å, 1 Y at 2.26 Å and 1 Ag at 2.88 Å"}, "lowest_mixture_of_other_formulas": [{"formula": "Y2(SO4)3", "space_group": "Pbcn", "share_of_atoms": 0.708, "formation_energy_eV_per_atom": -2.321, "structure_is_from": "the Materials Project"}, {"formula": "Ag2SO4", "space_group": "Fddd", "share_of_atoms": 0.292, "formation_energy_eV_per_atom": -0.986, "structure_is_from": "the Materials Project"}], "energy_above_that_mixture_meV_per_atom": 42}, "notes_on_the_results": {"notes": ["Through its 12 O, Ag shares edges with 6 Ag and 6 S, and corners with 6 Y. Through its 6 O, Y shares corners with 6 Ag and 6 S. Through its 4 O, S shares edges with 3 Ag, and corners with 3 Y.", "The formation energy is relative to fcc Ag, hcp Y (ferromagnetic in r²SCAN, unlike the real metal; the moments lower that metal by about 40 meV per Y atom), orthorhombic S₈ and O₂ molecules.", "The crystal lies 51 meV per atom above another structure of this formula, one built by analogy with a form of NaErS₂O₈, in space group P2_1/m. That structure has a formation energy of −1.941 eV per atom and 13.3 Å³ per atom, and is listed with 24 atoms in its primitive cell. On its own mesh of k-points, that structure's gap is 3.6 eV in r²SCAN.", "No moments survive from a start with parallel spins.", "The band gap is indirect, from the zone-boundary point k = (0.5, 0, 0.5) to Γ. The least direct gap lies at Γ. Here k is in the reciprocal axes of the conventional cell."]}, "run_times": {"relaxation_and_ground_state": ["The learned potential PET-MAD, first guess at the structure, which DFT may not use (12 atoms): 13 s on 4 vCPUs (AMD EPYC).", "r²SCAN single point (12 atoms, 81 k-points, spin-polarised): 10 s on 4 vCPUs (AMD EPYC).", "r²SCAN relaxation (12 atoms, 81 k-points, 7 steps): 15 s on 4 vCPUs (AMD EPYC).", "r²SCAN relaxation (12 atoms, 256 k-points, 2 steps): 7 s on 16 vCPUs (AMD EPYC).", "r²SCAN single point with band energies, 2 runs (12 atoms, 81 k-points): 10 s (bands at 35 k-points) and 13 s (bands at 78 k-points) on 4 vCPUs (AMD EPYC).", "Together these used 5.9 vCPU-minutes."]}}